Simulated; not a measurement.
{"formula": "MgNiAl3", "space_group": "P2_1/m", "property": "relaxed structure and formation energy", "method": {"name": "r²SCAN", "program": "dft", "known_error": "On alloys and other crystals with few anions or none in our tests, it missed measured formation enthalpies by 0.05 eV per atom and volumes by 1.5% on average. Its competing phases and elements may have used any of our builds. Put on one zero, their energies agreed within 0.13 meV per atom in nine of ten, but about one magnetic run in fifty ended in another state."}, "notes": ["A learned potential took the relaxation's first steps, and DFT finished it. No distortion of lower symmetry was looked for, except any that an order of spins or orbitals brings, so the crystal may be unstable against one.", "The hull is built from a list of measured and predicted phases of these elements, in the same method. Most of those were relaxed by a learned potential and then loosely by DFT, which in a few left the potential's cell as it was.", "In our tests the cohesive energies of 22 transition metals missed by 0.4 eV per atom on average, and a compound carries its elements' errors in proportion.", "The states at the Fermi level are averaged over about 0.1 eV.", "A label such as Al1 counts that element's sites, in the structure's order.", "The formation energy is relative to hcp Mg, ferromagnetic fcc Ni and fcc Al.", "Our list of phases has no other structure of this formula, so none was compared."], "structure": {"cell": {"a": 6.22, "b": 3.796, "c": 7.162, "beta": 106.49}, "sites": [["Mg", "2e", 0.1863, 0.25, 0.1694], ["Ni", "2e", 0.484, 0.25, 0.7481], ["Al", "2e", 0.0899, 0.25, 0.6465], ["Al", "2e", 0.6433, 0.25, 0.4747], ["Al", "2e", 0.6545, 0.25, 0.096]], "relaxed_in": "r²SCAN", "before_relaxation": {"source": "a calculated one from the Alexandria database", "space_group": "P2_1/m", "cell": {"a": 6.283, "b": 3.745, "c": 7.339, "beta": 106.85}, "sites": [["Mg", "2e", 0.1828, 0.25, 0.17], ["Ni", "2e", 0.487, 0.25, 0.7489], ["Al", "2e", 0.0893, 0.25, 0.6472], ["Al", "2e", 0.6447, 0.25, 0.4765], ["Al", "2e", 0.6568, 0.25, 0.095]]}}, "values": {"formation_energy_eV_per_atom": -0.296, "energy_above_hull_meV_per_atom": 38, "cohesive_energy_eV_per_atom": 3.72, "band_gap_eV": 0.0, "states_at_fermi_level_per_eV_per_atom": 0.34, "unenhanced_sommerfeld_coefficient_mJ_per_K2_per_mol_of_atoms": 0.8, "density_g_per_cm3": 3.36, "volume_Å3_per_atom": 16.22, "magnetic_order": "none", "dimensions_of_bonding": 3, "is_polar": false, "nearest_neighbours_Å": {"Ni–Al": 2.35, "Mg–Ni": 2.73}, "neighbours": {"Mg": "2 Ni at 2.73 Å (88° apart), 9 Al at 3.04 to 3.20 Å and 2 Mg at 3.42 Å", "Ni": "7 Al at 2.35 to 2.48 Å and 2 Mg at 2.73 Å", "Al1": "1 Ni at 2.35 Å, 7 Al (1 at 2.70, 2 at 2.80 and 4 at 2.82 Å) and 2 Mg at 3.09 Å", "Al2": "3 Ni (1 at 2.43 and 2 at 2.46 Å), 6 Al (3 at 2.70, 1 at 2.73 and 2 at 2.82 Å) and 3 Mg (1 at 3.06 and 2 at 3.11 Å) [distorted cuboctahedron]", "Al3": "3 Ni (1 at 2.42 and 2 at 2.48 Å), 5 Al (1 at 2.73, 2 at 2.77 and 2 at 2.80 Å) and 4 Mg (2 at 3.04, 1 at 3.10 and 1 at 3.20 Å) [distorted cuboctahedron]"}, "shortest_distances_of_other_pairs_Å": {"Ni–Ni": 3.8}, "lowest_mixture_of_other_formulas": [{"formula": "Mg6Ni7Al16", "space_group": "Fm-3m", "share_of_atoms": 0.512, "formation_energy_eV_per_atom": -0.399, "structure_is_by_analogy": true}, {"formula": "MgNiAl4", "space_group": "Pmma", "share_of_atoms": 0.459, "formation_energy_eV_per_atom": -0.282, "structure_is_from": "Alexandria"}, {"formula": "Mg3Al2", "space_group": "P4_132", "share_of_atoms": 0.029, "formation_energy_eV_per_atom": -0.018, "structure_is_from": "OQMD"}], "energy_above_that_mixture_meV_per_atom": 38}, "notes_on_the_results": {"notes": ["The relaxed crystal is itself among the listed phases, one from Alexandria.", "No lower state came from starting with parallel or opposed spins."]}, "run_times": {"relaxation_and_ground_state": ["The learned potential PET-OMat, first guess at the structure, which DFT may not use (10 atoms): 8 s on 4 vCPUs (AMD EPYC).", "r²SCAN single point, 5 runs (10 atoms): from 9 s (200 k-points, light settings) to 13 s (60 k-points, spin-polarised) on 4 vCPUs (AMD EPYC), summing to 55 s.", "r²SCAN single point, 9 runs: from 6 s (10 atoms, 200 k-points, spin-polarised, light settings) to 13 s (20 atoms, 120 k-points, spin-polarised, light settings) on 16 vCPUs (AMD EPYC), summing to 78 s.", "r²SCAN relaxation, 2 runs (10 atoms): 11 s (240 k-points, 7 steps) and 13 s (540 k-points, 4 steps) on 16 vCPUs (AMD EPYC).", "r²SCAN single point with band energies (10 atoms, 280 k-points, bands at 381 k-points): 9 s on 16 vCPUs (AMD EPYC).", "Together these used 34 vCPU-minutes."]}}